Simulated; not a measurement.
{"formula": "WSb2O6", "space_group": "P-1", "property": "point defect", "of": {"defect": "Ho on Sb's site", "site": ["Sb", "2i", 0.425, 0.374, 0.3319]}, "method": {"name": "HSE06 supercell at one k-point, with the atoms held where r²SCAN left them after a search in PBEsol, and corrected for its size, with the 4f electrons of Ho held in the core, as many as Ho³⁺ has", "program": "VASP 6.6.1, with our DFT code for the band gap and the permittivities, and pydefect 0.10.1 for the correction", "known_error": "This sort of defect wasn't checked systematically, but donors' levels deeper than 0.1 eV were 0.3 eV from measured ones on average, and anion vacancies' 0.5 eV; any level at which the 4f shell of Ho gains or loses an electron is missing, and so is any charge that needs one."}, "notes": ["The 4f electrons of Ho are held in the core, so any band edge, level or trapping that they would bring is left out.", "An electron that might trap itself beside it wasn't sought. This Ho has no valence electron left to give once the defect's charge is 0, so at +2 the further holes are on the host's atoms. Only the nearest neighbours are listed, so longer bonds may be left out.", "In such a compound of W, HSE06's gap may be too wide as well as too narrow, and the levels' depths err with it.", "The remaining notes are on the crystal's structure and ground state.", "The gap in r²SCAN is typically 20 to 30% too narrow, by our tests."], "caution": "Some of these results are doubtful; see the notes after them.", "structure": {"cell": {"a": 7.471, "b": 7.501, "c": 10.252, "alpha": 70.81, "beta": 71.17, "gamma": 83.31}, "sites": [["W", "2i", 0.2277, 0.2714, 0.0107], ["W", "2i", 0.2681, 0.7734, -0.0002], ["Sb", "2i", 0.0683, 0.1255, 0.671], ["Sb", "2i", 0.1279, 0.5683, 0.6682], ["Sb", "2i", 0.3787, 0.9235, 0.3335], ["Sb", "2i", 0.425, 0.374, 0.3319], ["O", "2i", 0.0246, 0.7439, 0.9432], ["O", "2i", 0.0895, 0.7337, 0.1866], ["O", "2i", 0.1241, 0.8023, 0.434], ["O", "2i", 0.1942, 0.3774, 0.5635], ["O", "2i", 0.2424, 0.0895, 0.1852], ["O", "2i", 0.2504, 0.4747, 0.0599], ["O", "2i", 0.2453, 0.0253, 0.9435], ["O", "2i", 0.2659, 0.4031, 0.813], ["O", "2i", 0.3079, 0.1173, 0.4354], ["O", "2i", 0.3833, 0.69, 0.5626], ["O", "2i", 0.4011, 0.7576, 0.8147], ["O", "2i", 0.4749, 0.7541, 0.0577]], "relaxed_in": "r²SCAN", "starting_structure": "a calculated one from the Materials Cloud three-dimensional crystals database, as copied in the data set Massive Atomic Diversity"}, "values": {"host_band_gap_eV": 2.44, "stable_charges": null, "transition_levels": [{"charges": "+2/+1", "above_valence_band_eV": null, "below_conduction_band_eV": null}, {"charges": "+1/0", "above_valence_band_eV": null, "below_conduction_band_eV": null}, {"charges": "0/-2", "above_valence_band_eV": null, "below_conduction_band_eV": null}]}, "ground_state": {"method": "r²SCAN", "program": "our DFT code", "energy_above_hull_meV_per_atom": 0, "magnetic_order": "none"}, "notes_on_the_results": {"notes": ["Charges from +2 to −2 were calculated, in a supercell of 72 atoms whose images lie 10.0 Å apart. There, at one mean-value k-point, away from Γ, VASP relaxed 17 defect structures with PBEsol, and then, with r²SCAN, the best at each charge that the defect held. A relaxation stops, often at its first step in the second functional, once it is predicted to gain under 4 meV more in the first or 8 meV in the second, and that gain is counted. One that runs out of steps may have up to 50 meV left. The size correction (after Kumagai and Oba) uses a static permittivity of 19 to 76 by axis. Of three sites it is on the one that is lowest at a charge of 0, by 0.09 and 0.09 eV in PBEsol. Its other charges were started only there, and on another site its levels may differ. Of the four sites that Sb has, only three were calculated.", "VASP then ran HSE06 on five of the defect's structures and on the perfect cell, with the atoms held. Those are the states that were stable in r²SCAN or might become so, and the hybrid hasn't tested any other charge. The valence-band top is the perfect cell's highest level, moved by r²SCAN's step from its k-point to the true top, and the gap of 2.4 eV is HSE06's by our DFT code. These values leave out spin–orbit coupling, which narrows the ground state's gap by 0.02 eV.", "The study in r²SCAN has these doubts. A hole traps itself beside it by 0.46 eV, and in the perfect crystal by 0.35 eV, so the defect hardly binds it, and the energy and levels at a charge of +1 aren't counted. The hybrid ran only on its structures, so a level beside a charge of +1 isn't settled here either.", "As the Fermi level rises through the gap, the defect's charge seems to go from +2 to +1, then 0, then −2. (+2/+1) isn't settled, and came out 0.30 eV above the valence-band top and 2.14 eV below the conduction-band bottom. (+1/0) isn't settled, and came out 0.41 eV above the valence-band top and 2.04 eV below the conduction-band bottom. (0/−2) isn't settled: at a charge of −1, its hole might trap itself in so polar a crystal, and no distortion that would trap it was calculated. Whatever that state's energy, the charges 0 and −2 cross 2.17 eV above the valence-band top and 0.27 eV below the conduction-band bottom. The charge of 0 may not be stable at all, since the state at a charge of −1 may lie lower.", "Counting from the valence-band top, the study from r²SCAN's energies, in the same gap, has (+1/0) at 0.46 eV. That study's energy at a charge of +1 isn't plain r²SCAN's, whose self-interaction tends to spread a carrier. The trapped hole's energy is taken from its orbital, as calculated in the same structure without that carrier. Not all of that study's levels are settled.", "At a charge of 0, it has 6 O at 2.17 to 2.58 Å, where Sb had 4 O at 1.99 to 2.45 Å, and lies 0.3 Å off the site. At a charge of +1, with one unpaired electron and 60% of the atoms' spin on one Sb and three O, it has 6 O at 2.18 to 2.54 Å, where Sb had 4 O at 1.99 to 2.45 Å, and lies 0.4 Å off the site. At a charge of −2, it has 6 O at 2.17 to 2.49 Å, where Sb had 4 O at 1.99 to 2.45 Å, and lies 0.4 Å off the site. At a charge of +2, it has 6 O at 2.18 to 2.53 Å, where Sb had 4 O at 1.99 to 2.45 Å, and lies 0.4 Å off the site.", "With self-interaction taken out, the study in r²SCAN traps a hole 0.46 eV from the valence-band top, at a charge of +1. Methods can differ by half an eV or more on such a carrier, even on one structure."]}, "run_times": {"this_property": ["Our DFT code, r²SCAN single point (36 atoms, 18 k-points): 23 s on 4 vCPUs (Intel Xeon 6975P-C).", "Our DFT code, HSE06 single point (36 atoms, 18 k-points): 93 s on 32 vCPUs (AMD EPYC).", "Our DFT code, r²SCAN single point with band energies (36 atoms, 45 k-points, bands at 4 k-points): 56 s on 4 vCPUs (Intel Xeon 6975P-C).", "Our DFT code, r²SCAN DFPT Γ-point phonons, permittivity and Born charges with their ground state (36 atoms, 40 k-points, further k-points of its own for the field's response): 6.6 min on 16 vCPUs (AMD EPYC).", "Our DFT code, r²SCAN DFPT Γ-point phonons with their ground state (36 atoms, 140 k-points): 23 min on 16 vCPUs (AMD EPYC).", "pydefect, finite-size charge corrections, 27 runs: 2 to 5 s each on 4 vCPUs, summing to 78 s.", "Its runs, timed or not, include those on the perfect crystal, and the semilocal search for the defect's structures."]}}